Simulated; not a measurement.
{"formula": "BaLaCuSi3", "space_group": "Fmmm", "property": "orbital make-up of the electronic states", "method": {"name": "r²SCAN, with Löwdin's projections of the states", "program": "our DFT code", "known_error": "In our tests on 61 crystals, our DFT code and VASP agreed within 0.05 eV on a centre and 1 point on a share nine times in ten, but another choice of orbitals often changes a share by 10 to 60% of itself, and typically moves a centre by 0.1 eV, or by 0.3 for an early metal's d and 0.7 for a metal's p."}, "notes": ["Our DFT code projects the states on free atoms' orbitals, made orthogonal by Löwdin's method, and our own script averages over energy, so counts and shares are approximate.", "A shell's centre is the mean energy of the middle 80% of its filled states, over all its element's atoms, and its marks are the means around their 10% and 90% points. Its count includes its share of the bonds, so a formally empty shell has one too.", "Energies are from the Fermi level, and states are counted down to −12 eV, or −17 for Ba 5p, La 5d and Si 3p. A shell may have gaps between its marks, so its centre is a mean and needn't be a level. Weight in a distant band can pull a mark far out, and the centre too.", "Densities of states are of both spins, and are converged to about 5%, except beside narrow peaks and in dips. Those at the Fermi level are averaged over about 0.1 eV, so beside a steep edge they take in its tail.", "The rest of the states lies in shells that aren't named, such as most elements' outer s, or in no orbital, as between the atoms. Most metals' empty p shells aren't projected on, so their neighbours' counts and shares take in part of that weight.", "The empty d shell of Ba is projected on for the shares, and not for the counts.", "The d shells of Ba and La are wide enough to take in part of the neighbours' states, so their weight in the filled states and at the Fermi level can be too high.", "The f shell of La is empty in the free atom, so its count is mixed in from other states, and its weight in the filled states and at the Fermi level depends much on the projection.", "These states are calculated without spin–orbit coupling, which would split Ba 5p."], "structure": {"cell": {"a": 8.187, "b": 9.371, "c": 14.485}, "sites": [["Ba", "8f", 0.25, 0.25, 0.25], ["La", "8h", 0, 0.2392, 0], ["Cu", "8i", 0, 0, 0.3346], ["Si", "8i", 0, 0, 0.1623], ["Si", "16n", 0.2444, 0, 0.4188]], "relaxed_in": "r²SCAN", "starting_structure": "a calculated one from the Open Quantum Materials Database"}, "values": {"filled_shells": {"Ba 5p": {"electrons_per_atom": 5.9, "centre_eV": -13.4, "lower_mark_eV": -13.7, "upper_mark_eV": -12.0}, "La 5d": {"electrons_per_atom": 2.2, "centre_eV": -2.21, "lower_mark_eV": -7.7, "upper_mark_eV": -0.3}, "La 4f": {"electrons_per_atom": 0.1, "centre_eV": -1.83, "lower_mark_eV": -5.6, "upper_mark_eV": -0.2}, "Cu 3d": {"electrons_per_atom": 9.7, "centre_eV": -3.43, "lower_mark_eV": -4.1, "upper_mark_eV": -2.5}, "Si 3p": {"electrons_per_atom": 3.2, "centre_eV": -2.99, "lower_mark_eV": -7.1, "upper_mark_eV": -1.0}}, "states_at_the_fermi_level_per_eV_per_atom": 0.51, "mean_states_per_eV_per_atom_in_ranges_from_the_fermi_level": {"−1.5 to 0 eV": 0.43, "−0.3 to 0 eV": 0.41, "0 to 0.3 eV": 0.51, "0 to 1.5 eV": 0.49}, "shares_at_the_fermi_level_percent": {"La 5d": 30, "Ba 5d": 29, "Si 3p": 23, "La 4f": 3, "Cu 3d": 3, "the rest": 11}, "states_at_the_fermi_level_per_eV_per_atom_of_its_element": {"Ba 5d": 0.89, "La 5d": 0.93, "La 4f": 0.093, "Cu 3d": 0.084, "Si 3p": 0.24}}, "ground_state": {"method": "r²SCAN", "program": "our DFT code", "energy_above_hull_meV_per_atom": 43, "magnetic_order": "none"}, "notes_on_the_results": {"notes": ["Within 1.5 eV of the Fermi level the density of states, per eV and atom and averaged over about 0.1 eV, is highest (0.94) at +1.40 eV. Within 1.5 eV of the Fermi level it is lowest (0.17) at −0.60 eV."]}, "run_times": {"this_property": ["Our DFT code, r²SCAN single point with density of states, 2 runs (12 atoms, 6×6×6 k-mesh, 12×12×12 k-mesh for the density of states): 44 to 54 s each on 16 vCPUs (AMD EPYC).", "Of these, the runs added for the analysis of the shells (methods run: r²SCAN) used 12 vCPU-minutes.", "Of these, the runs added for the analysis of the Fermi level (methods run: r²SCAN) used 14 vCPU-minutes.", "A calculation may also rest on runs that weren't added for it."]}}